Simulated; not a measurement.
{"material": "amorphous Ge₂₀Te₆₅S₁₅", "family": "selector and phase-change alloys", "design": {"base": "Te", "second": "Ge", "second_percent": 20, "third": "S", "third_percent": 15, "fourth": null, "fourth_percent": 0}, "nominal_atomic_percent": {"Ge": 20.0, "S": 15.0, "Te": 65.0}, "method": "One cell of this glass, which learned potentials quenched from the melt and DFT then relaxed. One cell's values scatter about the glass's. The melts were cooled under a load, which was chosen to bring six trial glasses near their measured densities. So fast a quench leaves more disorder than a real glass has, and the composition may really crystallise or unmix. VASP then calculated the cells in r²SCAN+rVV10 at one k-point, without spin. A cell counts as relaxed if no force is over 0.15 eV/Å. A learned potential proposes how the ions follow a strain or a field, and directions in which it slides are pinned. That can leave one cell's modulus a fifth too high. The moduli are Voigt's averages, an upper bound. Neighbours are counted within 0.4 Å of the sum of their covalent radii but not across four-membered rings, and their means are over the atoms. The mean bond length averages each kind of bond's median. The formation energy is from the elements' crystals and molecules, whose runs had their own cutoff and k-meshes, with no correction. The electrons' responses are plain r²SCAN's. The spectrum is of independent electrons on a finer mesh, with the empty bands raised by HSE06's shift. Tauc's line is fitted where α is 100,000 to 400,000 per cm. The index is at 1550 nm, from that spectrum alone. The index leaves out the defects' absorption, below the Tauc gap or under 0.25 eV in r²SCAN. A nearly gapless cell's index can be a fifth from the others'.", "check_against_measurements": {"summary": "Against measurements on chalcogenide films and glasses, this method's mean error, and its root-mean-square error in a change, were: density 3% low and 4% (32 cases, and 1 with no value); Young's modulus 14% low and 20% (32 cases); index 7% high and 11% (18 cases); dielectric constant κ 4% high and 24% (8 cases, and 2 with no value); Tauc gap 22% low and 29% (27 cases). Over amorphous materials of all sorts, they were 1% high and 2% for 50 bond lengths, and 1% high and 13% for 53 coordination numbers. Between like materials the Tauc gap did no better than predicting no change. There were too few cases to judge dielectric constant κ. No formation energy or thermal conductivity was compared.", "properties": {"density": {"bar": "met", "least_change_taken_as_resolved": "10%"}, "Young's modulus": {"bar": "missed, with an error in a change of 20%, against a bar of 13% and 44% for predicting no change", "least_change_taken_as_resolved": "22%"}, "refractive index": {"bar": "missed, with an error in a change of 11%, against a bar of 3.5% and 22% for predicting no change", "least_change_taken_as_resolved": "13%"}, "mean bond length": {"bar": "missed, with an error in a change of 2.7% among films, against a bar of 2% and 22% for predicting no change", "least_change_taken_as_resolved": "4%"}, "mean coordination number": {"bar": "missed, with an error in a change of 13% (15% among films), against a bar of 10% and 69% for predicting no change", "least_change_taken_as_resolved": "17%"}}, "failed": {"Tauc gap, between like materials": "an error in a change of 29%, against a bar of 9% and 24% for predicting no change"}}, "atoms_in_the_cell": {"Ge": 20, "S": 15, "Te": 65}, "density_g_per_cm3": 5.095, "youngs_modulus_gpa": 20.593, "mean_coordination": 2.46, "mean_bond_length_angstrom": 2.605, "formation_energy_ev_per_atom": 0.002, "refractive_index": 4.373, "tauc_gap_ev": 0.696, "bulk_modulus_gpa": 15.956, "shear_modulus_gpa": 8.014, "hse06_gap_between_levels_at_gamma_ev": 0.354, "failures": ["It gave no response to a field. Its gap in r²SCAN is under 0.25 eV, which is too narrow for a finite field."], "structure_from_the_learned_potential": {"cubic_cell_side_angstrom": 14.763, "positions_angstrom": {"Ge": [[0.981, 9.136, 11.825], [14.699, 4.706, 6.577], [14.656, 1.316, 12.642], [12.102, 13.842, 5.568], [13.461, 9.618, 0.899], [9.781, 14.576, 6.227], [12.636, 8.453, 13.611], [1.499, 11.112, 14.705], [3.7, 7.639, 0.394], [2.424, 12.946, 7.818], [2.149, 4.375, 1.506], [12.163, 1.842, 7.631], [10.453, 6.639, 7.545], [12.815, 2.512, 4.19], [4.346, 10.538, 12.634], [5.234, 3.758, 8.038], [5.146, 11.45, 9.47], [13.829, 4.102, 0.937], [7.629, 5.543, 5.901], [5.282, 0.148, 8.274]], "S": [[3.141, 14.727, 8.946], [6.058, 3.954, 5.943], [13.449, 0.098, 7.057], [0.421, 5.845, 1.461], [0.503, 11.116, 12.698], [11.328, 2.923, 5.834], [0.056, 3.051, 4.955], [4.075, 11.421, 7.498], [9.057, 4.891, 7.457], [0.91, 9.273, 1.055], [0.701, 12.949, 0.815], [6.121, 2.024, 9.127], [3.614, 11.91, 11.064], [14.231, 7.561, 12.282], [3.739, 11.281, 14.656]], "Te": [[13.582, 0.565, 10.389], [7.354, 6.29, 13.139], [2.618, 3.655, 7.775], [9.034, 1.573, 4.454], [11.771, 4.184, 2.498], [13.633, 3.473, 8.945], [5.514, 14.601, 5.717], [2.618, 6.205, 8.892], [11.21, 6.356, 14.188], [0.747, 2.165, 1.234], [1.495, 6.596, 4.58], [1.472, 13.706, 5.458], [3.296, 4.597, 3.855], [3.999, 0.725, 0.926], [8.617, 5.422, 3.49], [2.095, 14.687, 12.902], [10.525, 4.113, 10.414], [5.022, 12.646, 2.973], [6.387, 9.221, 9.815], [12.87, 0.736, 14.366], [12.781, 4.258, 13.291], [6.439, 10.366, 3.821], [5.659, 5.609, 9.776], [12.442, 6.252, 5.833], [3.832, 5.033, 14.398], [10.054, 11.053, 0.792], [4.045, 8.843, 3.612], [7.003, 12.746, 14.653], [2.659, 11.351, 3.918], [0.952, 3.703, 12.268], [9.939, 0.878, 8.606], [9.479, 8.817, 6.499], [6.944, 3.925, 0.073], [12.49, 8.369, 2.95], [3.084, 1.164, 5.132], [12.25, 13.312, 11.799], [6.848, 7.975, 6.485], [12.774, 0.093, 3.279], [3.307, 7.662, 6.405], [6.506, 8.136, 0.536], [9.924, 8.496, 1.886], [14.002, 8.062, 7.481], [10.959, 6.825, 10.088], [12.244, 11.264, 4.98], [12.988, 12.181, 0.768], [10.922, 10.037, 12.434], [14.729, 9.974, 5.596], [5.896, 2.125, 2.43], [6.076, 6.373, 2.693], [8.147, 12.605, 6.347], [6.878, 13.386, 9.645], [9.418, 2.701, 14.577], [8.92, 1.168, 12.313], [9.503, 13.429, 13.276], [12.101, 9.829, 9.883], [3.39, 8.098, 12.378], [11.06, 12.371, 9.391], [7.792, 4.171, 11.117], [1.372, 9.564, 9.247], [3.304, 2.114, 11.739], [0.348, 12.14, 9.166], [7.82, 14.574, 2.666], [9.238, 12.133, 3.734], [6.909, 10.377, 12.4], [5.671, 0.213, 13.574]]}}, "structure_relaxed_by_dft": {"cubic_cell_side_angstrom": 14.938, "positions_angstrom": {"Ge": [[1.077, 9.303, 12.014], [14.683, 4.741, 6.886], [14.888, 1.306, 12.638], [12.113, 14.047, 5.604], [13.752, 9.701, 1.005], [9.78, 14.607, 6.353], [12.917, 8.618, 13.861], [1.596, 11.236, 14.918], [3.787, 7.771, 0.378], [2.436, 13.123, 7.935], [2.127, 4.43, 1.561], [12.13, 1.851, 7.655], [10.538, 6.741, 7.789], [12.838, 2.597, 4.267], [4.461, 10.751, 12.786], [5.281, 3.823, 8.158], [5.191, 11.625, 9.549], [13.978, 4.204, 0.991], [7.666, 5.88, 6.071], [5.255, 0.174, 8.119]], "S": [[3.183, 14.93, 9.023], [6.031, 4.356, 6.081], [13.483, 0.164, 7.058], [0.406, 5.914, 1.621], [0.613, 11.288, 12.898], [11.303, 2.952, 5.86], [14.814, 3.281, 5.06], [4.092, 11.618, 7.577], [9.075, 5.054, 7.578], [1.039, 9.349, 1.057], [0.758, 12.986, 0.998], [6.234, 1.994, 9.011], [3.685, 12.086, 11.176], [14.518, 7.722, 12.518], [3.836, 11.472, 14.832]], "Te": [[13.669, 0.35, 10.536], [7.543, 6.064, 13.265], [2.66, 3.778, 7.832], [8.656, 1.345, 4.686], [11.822, 4.166, 2.46], [13.59, 3.44, 9.063], [5.264, 0.737, 5.494], [2.742, 6.309, 8.964], [11.459, 6.498, 14.33], [0.695, 2.202, 1.21], [1.882, 6.741, 4.713], [1.466, 13.746, 5.546], [3.444, 4.556, 3.853], [3.917, 0.689, 0.582], [8.654, 5.622, 3.667], [2.236, 0.012, 12.884], [10.613, 4.094, 10.522], [5.196, 12.871, 3.522], [6.453, 9.404, 10.004], [13.249, 0.815, 14.523], [12.973, 4.336, 13.482], [6.528, 10.517, 2.869], [5.647, 5.492, 10.105], [12.524, 6.286, 6.04], [3.835, 5.151, 14.646], [10.299, 11.073, 0.731], [4.297, 9.004, 3.578], [6.995, 13.114, 14.721], [2.785, 11.334, 4.008], [0.952, 3.746, 12.353], [9.929, 0.863, 8.669], [9.705, 8.958, 6.703], [7.281, 3.778, 0.175], [12.64, 8.518, 3.073], [2.532, 1.37, 5.283], [12.49, 13.253, 12.087], [7.005, 8.326, 6.65], [12.777, 0.177, 3.334], [3.558, 7.763, 6.638], [6.656, 8.077, 0.402], [10.112, 8.545, 1.905], [14.115, 8.229, 7.496], [11.01, 6.829, 10.356], [12.339, 11.486, 5.02], [13.252, 12.254, 0.888], [11.144, 10.165, 12.684], [14.899, 10.07, 5.602], [5.875, 1.786, 2.369], [6.175, 6.255, 2.538], [8.288, 12.506, 6.469], [6.93, 13.568, 9.471], [9.648, 2.508, 14.705], [9.101, 1.0, 12.387], [9.613, 13.449, 13.427], [12.27, 9.855, 10.074], [3.522, 8.284, 12.542], [11.272, 12.401, 9.619], [7.846, 3.99, 11.265], [1.382, 9.671, 9.411], [3.36, 2.23, 11.684], [0.387, 12.252, 9.339], [7.888, 14.47, 2.705], [9.477, 12.125, 3.931], [7.028, 10.678, 12.497], [5.848, 0.439, 13.539]]}}, "run_times": ["melt and quench on a learned NEP in LAMMPS, and an anneal on PET-MAD-S 1.6, 6 runs (100 atoms): 963 to 1,015 s each on 4 vCPUs (AMD EPYC).", "r²SCAN+rVV10 relaxation in VASP, 6 runs (100 atoms): 1,157 to 4,072 s each on 16 vCPUs (AMD EPYC, Intel Xeon).", "r²SCAN response to a field in VASP, with no result, 3 runs: 129 to 3,752 s each on 16 vCPUs (AMD EPYC, Intel Xeon).", "r²SCAN+rVV10 elastic constants in VASP, 6 runs (100 atoms): 997 to 2,035 s each on 16 vCPUs (AMD EPYC, Intel Xeon).", "HSE06 levels in VASP, 4 runs (100 atoms): 217 to 292 s each on 16 vCPUs (AMD EPYC).", "r²SCAN optical spectrum in VASP, 4 runs (100 atoms): 464 to 904 s each on 16 vCPUs (AMD EPYC, Intel Xeon).", "r²SCAN response to a field in VASP (100 atoms): 1,369 s on 16 vCPUs (Intel Xeon).", "r²SCAN+rVV10 force constants in VASP (100 atoms): 1,080 s on 16 vCPUs (AMD EPYC)."]}